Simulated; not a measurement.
{"material": "Sc on F-terminated diamond(001)", "family": "contacts to diamond", "design": {"semiconductor": "diamond", "face": "(001)", "contact": "Sc", "termination": "F"}, "name": "Sc on F-terminated diamond(001)", "semiconductor": "diamond", "semiconductor_face": "(001)", "contact": "Sc", "contact_structure": "hcp", "contact_space_group": "P6_3/mmc", "spin": "none, so any magnetic order is left out", "terminating_element": "F", "segregated_element": null, "method": "Periodic cells of alternating semiconductor and contact, each with two interfaces and its own orientation of the contact, which takes the strain. The learned potential PET-MAD chose each cell's endings and arrangement. Our DFT code then relaxed all but the semiconductor's middle in r²SCAN (PAW, 480 eV). A barrier joins r²SCAN's Fermi level to the bulk's HSE06 band edges through the electrostatic potential in that middle, with spin–orbit coupling in the valence edge. It and the interface energy are means of the cell's two interfaces. The interface energy is against the bulk semiconductor and the strained contact, whose strain energy is the learned potential's, at the chemical potentials given, which are in the middle of any range that is left free, and against the pure element for any added atoms. That with no reservoir has each cell at the potentials that favour it least, of those that the two crystals allow. A relaxation has settled once its forces are under 0.12 eV/Å and the next step promises under 0.03 eV, or once they are under 0.35 eV/Å and two steps have gained under 0.03 eV.", "check_against_measurements": {"summary": "This method failed its comparison with measurements on such contacts. Against published hole barriers of 38 contacts on bare or terminated diamond, it was 0.62 eV off (root mean square), and 0.31 eV too high on average. The difference between two contacts or terminations was 0.66 eV off, which ties with the 0.67 eV of predicting none. Compounds and interface energies are unchecked. That comparison came before terminated faces were made to keep their order, and a rerun of most of those cases was no better. The calculated gap is 5.30 eV, against a measured 5.47 (as quoted by Baumann and Nemanich, Journal of Applied Physics 83, 2072, 1998). So these values are this method's, and aren't known to be a real contact's.", "properties": {}}, "notes": ["with one cell, the barrier is that of the arrangement found, and another search could give a different one", "the interface energy includes the added atoms' binding, against their own gas or crystal, so it can be negative", "every interface is clean and at 0 K; the search lets the outer 3 to 4 Å of each crystal mix, which for a reactive metal can take up most or all of the contact, as that may be only 11 Å thick", "the search is short and can miss the lowest arrangement, and the barriers have no image lowering or band bending", "the k-mesh is shifted to leave out the zone's centre, so states at a band's very edge aren't sampled; a negative barrier means that the Fermi level lies in the band, and its size is rough", "VASP supplied the band edges' small steps from the k-mesh to the true extrema, and the spin–orbit shift", "each face has one terminating atom for each of its outer atoms, and the search favoured arrangements that keep that layer on it under the contact"], "caution": "Some of these results are doubtful; see the notes after them.", "electron_barrier_eV": 0.51, "hole_barrier_eV": 4.78, "hse06_band_gap_eV": 5.3, "interface_energy_J_per_m2": -3.01, "interface_energy_with_no_reservoir_J_per_m2": -3.01, "values_are": "means over the cells", "cells_without_a_result": 0, "barrier_standard_error_eV": 0.23, "barrier_standard_error_is": "from the 0.23 eV by which such a contact's cells usually scatter", "chemical_potentials_against_the_elements_eV": {"C": 0.0, "Sc": 0.0}, "cells": [{"contact_face": "(10-10)", "contact_strains_percent": [0.9, -2.9], "area_angstrom2": 50.7, "formula": "C144F16Sc30", "electron_barrier_eV": 0.51, "hole_barrier_eV": 4.78, "interface_energy_J_per_m2": -3.01, "k_mesh": [6, 4, 1], "largest_force_eV_per_angstrom": 0.249, "relaxation_settled": false, "thickest_mixed_layer_angstrom": 0.0, "contact_atoms": 30, "contact_atoms_over_3.6_angstrom_from_the_semiconductors": 30, "structure_from_the_learned_potential": {"lattice_angstrom": [[5.035, 0.0, 0.0], [0.0, 10.071, 0.0], [0.008, -3.902, 34.265]], "species": ["Sc", "Sc", "Sc", "Sc", "Sc", "Sc", "Sc", "Sc", "Sc", "F", "F", "F", "F", "F", "F", "F", "F", "C", "C", "C", "C", "C", "C", "C", "C", "C", "C", "C", "C", "C", "C", "C", "C", "C", "C", "C", "C", "C", "C", "C", "C", "C", "C", "C", "C", "C", "C", "C", "C", "C", "C", "C", "C", "C", "C", "C", "C", "C", "C", "C", "C", "C", "C", "C", "C", "C", "C", "C", "C", "C", "C", "C", "C", "C", "C", "C", "C", "C", "C", "C", "C", "C", "C", "C", "C", "C", "C", "C", "C", "C", "C", "C", "C", "C", "C", "C", "C", "C", "C", "C", "C", "C", "C", "C", "C", "C", "C", "C", "C", "C", "C", "C", "C", "C", "C", "C", "C", "C", "C", "C", "C", "C", "C", "C", "C", "C", "C", "C", "C", "C", "C", "C", "C", "C", "C", "C", "C", "C", "C", "C", "C", "C", "C", "C", "C", "C", "C", "C", "C", "C", "C", "C", "C", "C", "C", "C", "C", "C", "C", "C", "C", "F", "F", "F", "F", "F", "F", "F", "F", "Sc", "Sc", "Sc", "Sc", "Sc", "Sc", "Sc", "Sc", "Sc", "Sc", "Sc", "Sc", "Sc", "Sc", "Sc", "Sc", "Sc", "Sc", "Sc", "Sc", "Sc"], "cartesian_positions_angstrom": [[3.808, 5.959, -13.191], [3.809, 9.335, -13.188], [3.808, 2.605, -13.176], [1.288, 5.958, -11.569], [1.288, 9.327, -11.565], [1.289, 2.599, -11.535], [3.816, 7.649, -10.452], [3.812, 4.296, -10.396], [3.814, 0.927, -10.372], [2.524, 7.558, -8.351], [5.032, 7.564, -8.345], [2.529, 2.511, -8.341], [5.02, 2.519, -8.344], [2.524, 5.011, -8.344], [5.026, 5.029, -8.34], [5.03, 0.015, -8.34], [2.529, 0.014, -8.344], [2.974, 2.516, -7.017], [4.58, 2.517, -7.017], [2.973, 7.552, -7.021], [4.578, 7.553, -7.017], [4.578, 5.03, -7.014], [4.582, 0.002, -7.014], [2.972, 5.028, -7.018], [2.974, 0.004, -7.016], [2.584, 6.291, -6.254], [4.964, 6.292, -6.249], [2.588, 8.813, -6.252], [4.967, 3.773, -6.248], [4.97, 8.812, -6.249], [4.964, 1.262, -6.246], [2.588, 3.772, -6.247], [2.587, 1.261, -6.248], [1.259, 6.292, -5.426], [1.264, 8.812, -5.425], [1.259, 3.774, -5.424], [1.258, 1.258, -5.425], [3.773, 6.295, -5.262], [3.776, 1.261, -5.26], [3.778, 8.813, -5.263], [3.779, 3.775, -5.261], [1.259, 7.553, -4.499], [1.258, 5.033, -4.498], [1.258, 2.516, -4.496], [1.259, 0.001, -4.498], [3.778, 7.553, -4.407], [3.775, 5.034, -4.409], [3.778, 2.52, -4.405], [3.775, 0.002, -4.406], [2.518, 7.553, -3.561], [2.518, 0.0, -3.561], [2.518, 2.518, -3.561], [2.518, 5.036, -3.561], [0.0, 7.553, -3.561], [0.0, 0.0, -3.561], [0.0, 2.518, -3.561], [5.036, 5.036, -3.561], [2.518, 8.812, -2.67], [2.518, 1.259, -2.67], [2.518, 3.777, -2.67], [2.518, 6.294, -2.67], [0.0, 8.812, -2.67], [0.0, 1.259, -2.67], [5.036, 3.777, -2.67], [5.036, 6.294, -2.67], [3.777, 6.294, -1.78], [3.777, 8.812, -1.78], [3.777, 1.259, -1.78], [3.777, 3.777, -1.78], [1.259, 6.294, -1.78], [1.259, 8.812, -1.78], [1.259, 1.259, -1.78], [1.259, 3.777, -1.78], [3.777, 7.553, -0.89], [3.777, 10.071, -0.89], [3.777, 2.518, -0.89], [3.777, 5.036, -0.89], [1.259, 7.553, -0.89], [1.259, 10.071, -0.89], [1.259, 2.518, -0.89], [1.259, 5.036, -0.89], [0.0, 5.036, 0.0], [0.0, 7.553, 0.0], [0.0, 0.0, 0.0], [0.0, 2.518, 0.0], [2.518, 5.036, 0.0], [2.518, 7.553, 0.0], [2.518, 0.0, 0.0], [2.518, 2.518, 0.0], [0.0, 6.294, 0.89], [0.0, 8.812, 0.89], [0.0, 1.259, 0.89], [5.036, 3.777, 0.89], [2.518, 6.294, 0.89], [2.518, 8.812, 0.89], [2.518, 1.259, 0.89], [2.518, 3.777, 0.89], [1.259, 3.777, 1.78], [1.259, 6.294, 1.78], [1.259, 8.812, 1.78], [1.259, 1.259, 1.78], [3.777, 3.777, 1.78], [3.777, 6.294, 1.78], [3.777, 8.812, 1.78], [3.777, 1.259, 1.78], [1.259, 5.036, 2.67], [1.259, 7.553, 2.67], [1.259, 0.0, 2.67], [1.259, 2.518, 2.67], [3.777, 5.036, 2.67], [3.777, 7.553, 2.67], [3.777, 0.0, 2.67], [3.777, 2.518, 2.67], [2.518, 2.518, 3.561], [2.518, 5.036, 3.561], [2.518, 7.553, 3.561], [2.518, 0.0, 3.561], [5.036, 2.518, 3.561], [5.036, 5.036, 3.561], [5.036, 7.553, 3.561], [0.0, 0.0, 3.561], [2.526, 6.296, 4.448], [5.024, 3.778, 4.447], [5.027, 1.258, 4.448], [2.528, 3.778, 4.447], [2.525, 8.813, 4.449], [5.027, 8.812, 4.45], [5.024, 6.293, 4.448], [2.527, 1.258, 4.45], [1.257, 3.776, 5.288], [1.256, 6.297, 5.289], [1.258, 1.261, 5.29], [1.258, 8.815, 5.294], [3.776, 6.298, 5.385], [3.776, 3.778, 5.386], [3.776, 8.808, 5.386], [3.777, 1.255, 5.387], [1.257, 2.518, 6.146], [1.258, 0.005, 6.147], [1.257, 5.037, 6.143], [1.256, 7.555, 6.151], [3.776, 2.516, 6.312], [3.776, 5.038, 6.313], [3.776, 10.066, 6.316], [3.775, 7.555, 6.321], [2.445, 2.519, 7.132], [0.069, 2.52, 7.133], [2.444, 5.03, 7.129], [0.071, 10.069, 7.139], [2.444, 7.553, 7.142], [0.07, 5.036, 7.131], [2.445, 0.004, 7.134], [0.068, 7.552, 7.142], [2.059, 3.775, 7.9], [0.454, 3.778, 7.899], [2.062, 1.263, 7.902], [2.059, 6.286, 7.896], [2.06, 8.816, 7.903], [0.456, 1.263, 7.899], [0.453, 6.29, 7.904], [0.456, 8.81, 7.909], [2.511, 3.769, 9.223], [2.512, 6.28, 9.22], [0.006, 3.773, 9.222], [2.518, 1.273, 9.227], [2.516, 8.812, 9.23], [0.011, 1.274, 9.225], [5.042, 6.282, 9.231], [0.01, 8.802, 9.237], [1.286, 2.058, 11.274], [1.286, 5.428, 11.27], [1.289, 8.78, 11.34], [3.802, 3.742, 12.425], [3.804, 0.388, 12.457], [3.803, 7.091, 12.457], [1.292, 3.743, 14.068], [1.293, 0.395, 14.081], [1.292, 7.088, 14.08], [3.81, 5.417, 15.156], [3.811, 8.777, 15.152], [3.81, 2.067, 15.156], [1.294, 5.419, 17.082], [1.294, 8.778, 17.084], [1.294, 2.067, 17.083], [3.812, 7.102, 18.074], [3.812, 0.383, 18.074], [3.812, 3.743, 18.072], [1.298, 7.102, 19.994], [1.298, 0.38, 19.999], [1.298, 3.743, 19.999]]}, "structure_relaxed_in_r2scan": {"lattice_angstrom": [[5.035, 0.0, 0.0], [0.0, 10.071, 0.0], [0.005, -3.902, 36.415]], "species": ["Sc", "Sc", "Sc", "Sc", "Sc", "Sc", "Sc", "Sc", "Sc", "F", "F", "F", "F", "F", "F", "F", "F", "C", "C", "C", "C", "C", "C", "C", "C", "C", "C", "C", "C", "C", "C", "C", "C", "C", "C", "C", "C", "C", "C", "C", "C", "C", "C", "C", "C", "C", "C", "C", "C", "C", "C", "C", "C", "C", "C", "C", "C", "C", "C", "C", "C", "C", "C", "C", "C", "C", "C", "C", "C", "C", "C", "C", "C", "C", "C", "C", "C", "C", "C", "C", "C", "C", "C", "C", "C", "C", "C", "C", "C", "C", "C", "C", "C", "C", "C", "C", "C", "C", "C", "C", "C", "C", "C", "C", "C", "C", "C", "C", "C", "C", "C", "C", "C", "C", "C", "C", "C", "C", "C", "C", "C", "C", "C", "C", "C", "C", "C", "C", "C", "C", "C", "C", "C", "C", "C", "C", "C", "C", "C", "C", "C", "C", "C", "C", "C", "C", "C", "C", "C", "C", "C", "C", "C", "C", "C", "C", "C", "C", "C", "C", "C", "F", "F", "F", "F", "F", "F", "F", "F", "Sc", "Sc", "Sc", "Sc", "Sc", "Sc", "Sc", "Sc", "Sc", "Sc", "Sc", "Sc", "Sc", "Sc", "Sc", "Sc", "Sc", "Sc", "Sc", "Sc", "Sc"], "cartesian_positions_angstrom": [[3.811, 5.966, -14.511], [3.812, 9.322, -14.511], [3.812, 2.609, -14.51], [1.293, 5.966, -12.806], [1.294, 9.323, -12.807], [1.294, 2.608, -12.803], [3.811, 7.644, -11.766], [3.811, 4.288, -11.768], [3.812, 0.93, -11.768], [2.515, 7.554, -8.314], [5.044, 7.55, -8.309], [2.518, 2.522, -8.326], [5.033, 2.515, -8.322], [2.512, 5.034, -8.322], [5.037, 5.035, -8.32], [5.041, 0.003, -8.322], [2.514, 0.005, -8.318], [2.967, 2.518, -7.051], [4.587, 2.516, -7.047], [2.968, 7.548, -7.043], [4.587, 7.551, -7.041], [4.587, 5.035, -7.046], [4.588, -0.002, -7.048], [2.966, 5.034, -7.05], [2.966, 0.0, -7.046], [2.596, 6.29, -6.24], [4.957, 6.292, -6.239], [2.599, 8.81, -6.244], [4.957, 3.775, -6.244], [4.958, 8.812, -6.242], [4.959, 1.256, -6.243], [2.594, 3.776, -6.245], [2.594, 1.261, -6.244], [1.26, 6.293, -5.426], [1.262, 8.812, -5.43], [1.258, 3.776, -5.426], [1.259, 1.259, -5.423], [3.776, 6.296, -5.258], [3.776, 1.259, -5.262], [3.778, 8.811, -5.26], [3.776, 3.774, -5.261], [1.259, 7.554, -4.501], [1.259, 5.034, -4.499], [1.258, 2.519, -4.497], [1.258, -0.002, -4.499], [3.776, 7.554, -4.406], [3.777, 5.034, -4.408], [3.777, 2.517, -4.406], [3.777, -0.0, -4.408], [2.518, 7.553, -3.561], [2.518, 0.0, -3.561], [2.518, 2.518, -3.561], [2.518, 5.036, -3.561], [0.0, 7.553, -3.561], [0.0, 0.0, -3.561], [0.0, 2.518, -3.561], [5.036, 5.036, -3.561], [2.518, 8.812, -2.67], [2.518, 1.259, -2.67], [2.518, 3.777, -2.67], [2.518, 6.294, -2.67], [0.0, 8.812, -2.67], [0.0, 1.259, -2.67], [5.036, 3.777, -2.67], [5.036, 6.294, -2.67], [3.777, 6.294, -1.78], [3.777, 8.812, -1.78], [3.777, 1.259, -1.78], [3.777, 3.777, -1.78], [1.259, 6.294, -1.78], [1.259, 8.812, -1.78], [1.259, 1.259, -1.78], [1.259, 3.777, -1.78], [3.777, 7.553, -0.89], [3.777, 10.071, -0.89], [3.777, 2.518, -0.89], [3.777, 5.036, -0.89], [1.259, 7.553, -0.89], [1.259, 10.071, -0.89], [1.259, 2.518, -0.89], [1.259, 5.036, -0.89], [0.0, 5.036, 0.0], [0.0, 7.553, 0.0], [0.0, 0.0, 0.0], [0.0, 2.518, 0.0], [2.518, 5.036, 0.0], [2.518, 7.553, 0.0], [2.518, 0.0, 0.0], [2.518, 2.518, 0.0], [0.0, 6.294, 0.89], [0.0, 8.812, 0.89], [0.0, 1.259, 0.89], [5.036, 3.777, 0.89], [2.518, 6.294, 0.89], [2.518, 8.812, 0.89], [2.518, 1.259, 0.89], [2.518, 3.777, 0.89], [1.259, 3.777, 1.78], [1.259, 6.294, 1.78], [1.259, 8.812, 1.78], [1.259, 1.259, 1.78], [3.777, 3.777, 1.78], [3.777, 6.294, 1.78], [3.777, 8.812, 1.78], [3.777, 1.259, 1.78], [1.259, 5.036, 2.67], [1.259, 7.553, 2.67], [1.259, 0.0, 2.67], [1.259, 2.518, 2.67], [3.777, 5.036, 2.67], [3.777, 7.553, 2.67], [3.777, 0.0, 2.67], [3.777, 2.518, 2.67], [2.518, 2.518, 3.561], [2.518, 5.036, 3.561], [2.518, 7.553, 3.561], [2.518, 0.0, 3.561], [5.036, 2.518, 3.561], [5.036, 5.036, 3.561], [5.036, 7.553, 3.561], [0.0, 0.0, 3.561], [2.53, 6.293, 4.45], [5.025, 3.776, 4.448], [5.025, 1.26, 4.45], [2.53, 3.777, 4.45], [2.531, 8.812, 4.45], [5.022, 8.812, 4.45], [5.024, 6.294, 4.449], [2.53, 1.26, 4.451], [1.26, 3.778, 5.289], [1.259, 6.293, 5.291], [1.259, 1.26, 5.292], [1.259, 8.812, 5.291], [3.777, 6.292, 5.391], [3.778, 3.778, 5.392], [3.776, 8.814, 5.391], [3.777, 1.257, 5.391], [1.26, 2.52, 6.144], [1.26, 0.001, 6.147], [1.26, 5.034, 6.145], [1.259, 7.552, 6.146], [3.777, 2.517, 6.315], [3.778, 5.036, 6.319], [3.775, 10.07, 6.316], [3.776, 7.554, 6.312], [2.438, 2.517, 7.127], [0.082, 2.52, 7.125], [2.438, 5.035, 7.129], [0.078, 10.072, 7.126], [2.44, 7.553, 7.127], [0.082, 5.035, 7.128], [2.439, 0.002, 7.13], [0.077, 7.55, 7.126], [2.068, 3.775, 7.927], [0.452, 3.776, 7.928], [2.067, 1.261, 7.928], [2.067, 6.295, 7.926], [2.066, 8.811, 7.926], [0.45, 1.26, 7.924], [0.45, 6.294, 7.928], [0.448, 8.811, 7.923], [2.524, 3.775, 9.198], [2.52, 6.293, 9.2], [-0.003, 3.777, 9.2], [2.521, 1.264, 9.2], [2.525, 8.811, 9.199], [-0.0, 1.264, 9.198], [5.033, 6.293, 9.201], [-0.009, 8.81, 9.195], [1.3, 2.062, 12.314], [1.3, 5.422, 12.315], [1.3, 8.778, 12.308], [3.818, 3.742, 13.338], [3.818, 0.386, 13.35], [3.817, 7.099, 13.346], [1.3, 3.741, 15.036], [1.3, 0.383, 15.04], [1.3, 7.102, 15.039], [3.817, 5.419, 16.073], [3.817, 8.777, 16.076], [3.817, 2.065, 16.074], [1.299, 5.42, 17.975], [1.299, 8.777, 17.977], [1.299, 2.064, 17.975], [3.817, 7.098, 18.95], [3.817, 0.385, 18.951], [3.817, 3.742, 18.95], [1.299, 7.099, 20.857], [1.299, 0.386, 20.858], [1.299, 3.742, 20.857]]}}], "notes_on_the_results": {"notes": ["the relaxation of cell 1 stopped before it had settled, so those values aren't a fully relaxed interface's"]}, "run_times": ["structure search with the learned potential PET-MAD (190 atoms): 2,048 s on 16 vCPUs (AMD EPYC).", "r²SCAN relaxation in our DFT code (190 atoms): 1,282 s on 16 vCPUs (Intel Xeon).", "r²SCAN single point in our DFT code (190 atoms): 614 s on 16 vCPUs (AMD EPYC)."]}